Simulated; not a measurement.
{"formula": "La2Ti2O7", "space_group": "P2_1", "property": "Seebeck coefficient against doping and temperature", "of": {"carriers": "electrons"}, "method": {"name": "Boltzmann equation at a constant relaxation time, on HSE06's bands with spin–orbit coupling, as our own script fitted them to its levels and r²SCAN's", "program": "The DFT code and BoltzTraP2 26.3.1", "known_error": "In our only tests with gaps over 1 eV in r²SCAN, on three oxides and TiCoSb, whose gaps reach 2.2 eV, it fell short of all 14 measured coefficients, typically by a third. Our checks add no k-points between the lines that a note describes, so a value can occasionally be off by several times what they show, above all where many bands cross near an edge, as in a supercell."}, "notes": ["Each mass is that of one parabolic band with as many electrons and the same conductivity or Seebeck coefficient.", "While one sign of carrier conducts, the coefficient depends on how the relaxation time changes with energy, and not on its length. The second set of values has scattering in proportion to the density of states, which in doped crystals missed measurements by more, nearly always falling short, and sometimes had the wrong sign.", "The highest power factor is sought among the dopings of 10¹⁷ to 10²¹ per cm³ that give the coefficient the carriers' own sign, and leave the Fermi level within 0.5 eV of the gap.", "Doping only moves the Fermi level in the static crystal's bands, which is crude at 10²¹ per cm³. Phonon drag and polarons are left out, and whether the crystal can be so doped or so heated isn't calculated.", "The remaining notes are on the crystal's structure and ground state.", "In a wide-gap oxide of Ti, V, Nb, Ta, Mo or W, the gap in r²SCAN is typically 0 to 15% below the measured edge of absorption, by our tests."], "caution": "Some of these results are doubtful; see the notes after them.", "values": {"net_doping_per_cm3": [1e+18, 1e+19, 1e+20, 1e+21], "seebeck_coefficient_microvolt_per_K": {"300 K": [-574, -376, -184, -59], "600 K": [-660, -461, -267, -106], "900 K": [-709, -511, -315, -131]}, "seebeck_coefficient_with_scattering_by_density_of_states_microvolt_per_K": {"300 K": [-539, -343, -157, 0], "600 K": [-614, -416, -220, -47], "900 K": [-660, -462, -265, -83]}, "seebeck_coefficient_by_axis_microvolt_per_K": {"best conducting": {"300 K": [-581, -383, -191, -67], "600 K": [-672, -474, -279, -117], "900 K": [-721, -523, -326, -140]}, "second": {"300 K": [-566, -368, -173, -14], "600 K": [-624, -426, -228, -39], "900 K": [-660, -462, -264, -68]}, "third": {"300 K": [-478, -278, -73, null], "600 K": [null, null, null, null], "900 K": [null, null, null, null]}}, "conductivity_over_relaxation_time_1e18_per_ohm_m_s": {"300 K": [0.014, 0.14, 1.4, 10], "600 K": [0.012, 0.12, 1.2, 9.2], "900 K": [0.0098, 0.098, 0.96, 8.0]}, "conductivity_over_relaxation_time_by_axis_1e18_per_ohm_m_s": {"best conducting": {"300 K": [0.03, 0.3, 3.0, 25], "600 K": [0.027, 0.27, 2.7, 24], "900 K": [0.024, 0.24, 2.4, 21]}, "second": {"300 K": [0.011, 0.11, 1.0, 4.9], "600 K": [0.0078, 0.078, 0.73, 3.9], "900 K": [0.0053, 0.052, 0.5, 3.0]}, "third": {"300 K": [0.0015, 0.014, 0.087, null], "600 K": [null, null, null, null], "900 K": [null, null, null, null]}}, "fermi_level_above_the_conduction_band_bottom_eV": {"300 K": [-0.11, -0.05, 0.02, 0.17], "600 K": [-0.28, -0.16, -0.03, 0.15], "900 K": [-0.47, -0.29, -0.11, 0.11]}, "conductivity_mass_in_electron_masses": {"300 K": [2.0, 2.0, 2.1, 2.8], "600 K": [2.4, 2.4, 2.4, 3.1], "900 K": [2.9, 2.9, 2.9, 3.5]}, "seebeck_mass_in_electron_masses": {"300 K": [1.9, 1.9, 1.8, 2.0], "600 K": [1.8, 1.8, 1.8, 1.9], "900 K": [1.8, 1.8, 1.8, 1.7]}, "highest_power_factor_over_relaxation_time_1e10_W_per_m_K2_s": {"300 K": 4.7, "600 K": 11, "900 K": 15}, "doping_at_that_power_factor_per_cm3": {"300 K": 1e+20, "600 K": 5e+20, "900 K": 6e+20}, "seebeck_coefficient_at_that_power_factor_microvolt_per_K": {"300 K": -163, "600 K": -146, "900 K": -175}, "gap_of_these_bands_eV": 4.48}, "structure": {"cell": {"a": 7.784, "b": 5.564, "c": 13.078, "beta": 98.57}, "sites": [["La", "2a", 0.1474, 0, 0.0819], ["La", "2a", 0.2267, 0.5906, 0.4026], ["La", "2a", 0.2792, 0.0963, 0.6148], ["La", "2a", 0.3505, 0.5429, 0.8894], ["Ti", "2a", 0.0318, 0.5845, 0.6193], ["Ti", "2a", 0.0775, 0.0533, 0.8225], ["Ti", "2a", 0.4168, 0.5491, 0.1741], ["Ti", "2a", 0.4726, 0.0858, 0.379], ["O", "2a", 0.0334, 0.3308, 0.5178], ["O", "2a", 0.0297, 0.8959, 0.686], ["O", "2a", 0.0864, 0.7929, 0.9076], ["O", "2a", 0.1033, 0.3861, 0.7266], ["O", "2a", 0.1216, 0.2734, 0.9303], ["O", "2a", 0.1741, 0.6319, 0.1952], ["O", "2a", 0.2233, 0.0508, 0.3924], ["O", "2a", 0.2733, 0.6612, 0.5932], ["O", "2a", 0.3274, 0.0217, 0.8084], ["O", "2a", 0.3834, 0.2782, 0.1028], ["O", "2a", 0.4033, 0.7633, 0.0611], ["O", "2a", 0.4381, 0.4001, 0.3154], ["O", "2a", 0.476, 0.3302, 0.5197], ["O", "2a", 0.4897, 0.8919, 0.2704]], "relaxed_in": "r²SCAN", "starting_structure": "a measured one from the Crystallography Open Database"}, "ground_state": {"method": "r²SCAN", "program": "dft", "energy_above_hull_meV_per_atom": 0, "magnetic_order": "none"}, "notes_on_the_results": {"notes": ["The bands are r²SCAN's, corrected by a fit to HSE06's own levels at 34 k-points. Near the edges the fit misses a point that is left out of it by about 4 meV, on average.", "The bands have a gap of 4.48 eV, against a gap of 3.31 eV in r²SCAN with spin–orbit coupling. HSE06 places f bands only roughly, so these results would be unreliable if the narrow f bands of La lay near a band edge, which this calculation doesn't tell.", "The sums count the calculated bands' states within 1.2 eV of the band edges, with BoltzTraP2's limit on the Fermi function's argument (fd._FD_XMAX) set to 60. For the second set, our script finds the mean squared velocity at each energy in bins of 0.005 meV, on up to eight randomly shifted k-meshes.", "BoltzTraP2 interpolated the bands from 287 k-points that symmetry leaves distinct, and misses further points near the edges by about 3 meV. The crystal's lattice planes lie up to 12.9 Å apart, so each k-point near a band edge was put on a line of 16 across the zone, at right angles to those planes. As a check, the sums were repeated with lines of half as many, and with a Fourier series that is smoother from one line to the next, each time with other random shifts. That changes the given tables of Seebeck coefficients and conductivities by 3% or less, with a coefficient's size taken as at least 86 μV/K and at most 500. The values along an axis are null wherever it conducts under 2% as well as the best, since the fit's errors of a few meV can exceed the bands' own dispersion along it.", "The values without an axis are for grains of all orientations side by side. In so low a symmetry the axes are the conductivity's principal ones, which are found anew at each doping and temperature. It can conduct under 5% as well along the third as it does at best, so the coefficient there is of little use."]}, "run_times": {"this_property": ["r²SCAN+SOC single point with band energies, 4 runs (44 atoms, 18 k-points): from 53 s (bands at 4 k-points) to 2.2 min (bands at 28 k-points) on 16 vCPUs (AMD EPYC), summing to 7.3 min.", "Gaussian-process model of a hybrid's correction to the bands, 3 runs: 1 to 2 s each on 4 vCPUs (AMD EPYC), summing to 5 s.", "HSE06+SOC single point with band energies, 5 runs (44 atoms, 9 k-points, bands at 6 k-points, light settings): 16 to 23 min each on 8 vCPUs (AMD EPYC), summing to 99 min.", "r²SCAN+SOC single point with band energies, 6 runs (44 atoms, 18 k-points): from 8.0 min (bands at 41 k-points) to 12 min (bands at 40 k-points) on 16 vCPUs (Intel Xeon), summing to 56 min.", "BoltzTraP2, band interpolation and Boltzmann transport, 3 runs (44 atoms, 86 bands): from 84 s (147 irreducible k-points) to 1.9 min (287 irreducible k-points) on 4 vCPUs (AMD EPYC), summing to 5.2 min.", "Together these used 30 vCPU-hours."]}}